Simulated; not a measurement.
{"material": "amorphous Zr₄₆Sc₂₂Hf₁₈Al₁₄ oxide", "nominal_atomic_percent": {"Al": 4.96, "Hf": 6.38, "O": 64.54, "Sc": 7.8, "Zr": 16.31}, "how_its_cells_were_made": "The learned potential PET-MAD-S 1.6 cooled 6 melts of about 98 atoms (starting temperature 3700 to 4100 K) at 82 to 91 K/ps, with its pressure corrected to DFT's, to 45% of their starting temperature, and then to 300 K in a few ps. VASP, in r²SCAN+rVV10 without spin, then relaxed each glass's atoms and volume at 0 K. Springs kept the hot anions from pairing. So fast a quench leaves more disorder than a real glass has, and the composition may really crystallise or unmix.", "cells": 6, "density": {"method": "The volume that VASP's r²SCAN+rVV10 gave after the learned potential's quench.", "known_error": "It was 4% from the measured density (root mean square) in 45 oxide glasses and dense films.", "g_per_cm3": 5.66}, "thermal_conductivity": {"method": "Calculated by the harmonic theory of Allen and Feldman, in r²SCAN+rVV10 without spin, by our plane-wave PAW DFT code. That relaxed each cell's atoms again at its volume, to 0.003 eV/Å, and found its force constants by perturbation theory, at 500 eV and Γ. They were interpolated to 4×4×4 wavevectors, with the long-ranged forces of the Born charges. A mode's diffusivity sums its couplings to the others by the heat flux, and we gave that sum's delta function a Gaussian's standard deviation of 1.2 to 1.3 meV, which is four spacings of the lower half of the modes. The modes have Bose–Einstein statistics, and the structure is frozen at every temperature. Anharmonicity, the long free paths of sound waves, any electrons' heat and a film's interfaces are left out.", "known_error": "It usually reads low, and it failed its check on films. For about 55 bulk oxide glasses at room temperature, it gave a median 0.8 of the measured value, and 0.65 to 1.1 for eight in ten. About a quarter of those were measured as diffusivities, which we multiplied by our own heat capacities. For 19 oxide and nitride films the median was 0.8 too, but that range was 0.5 to 1.6, and it predicted the changes between one laboratory's films no better than assuming none. In–Zn and In–Ga–Zn oxides read 0.45 to 0.75, and no oxide of Hf or Zr could be checked. Other temperatures are nearly unchecked, and the cold values can be much lower still, as Si₃N₄'s was at 100 K.", "numerical_tests": "In tests on three to fourteen oxide cells each, other k-points, a higher cutoff or HSE06 moved the value at 300 K by under 2%. Twice the atoms moved Al₂O₃'s by 2%, and SiO₂'s by −1 ± 8%. VASP's force constants, with our own sum, agreed within 3% in two cells.", "at_300_k_w_per_m_k": 0.986, "its_standard_error_over_the_cells": 0.01, "by_cell_at_300_k_w_per_m_k": {"1": 1.01, "2": 1.0, "3": 1.0, "4": 0.976, "5": 0.946, "6": 0.984}, "thermal_diffusivity_at_300_k_mm2_per_s": 0.391, "by_temperature_w_per_m_k": {"100 K": 0.448, "150 K": 0.655, "200 K": 0.805, "250 K": 0.911, "300 K": 0.986, "400 K": 1.08, "500 K": 1.13, "600 K": 1.16}}, "minimum_thermal_conductivity": {"method": "Cahill and Pohl's formula, for comparison, with the speeds of sound from Voigt's averages of VASP's r²SCAN+rVV10 elastic constants. For those a learned potential proposed how the ions follow a strain.", "known_error": "For about 75 oxides and nitrides, the value at 300 K was a median 1.0 times the measured one, and 0.7 to 1.6 for eight in ten. Such cells' Young's moduli average about a fifth under the measured ones, so the speeds are probably a tenth low.", "longitudinal_and_transverse_speeds_km_per_s": [6.04, 3.13], "at_300_k_w_per_m_k": 1.1, "at_high_temperature_w_per_m_k": 1.3}, "thermodynamics": {"method": "Our harmonic sums over the same r²SCAN+rVV10 modes of our DFT code, at constant volume.", "known_error": "They weren't checked against measurements. They leave out anharmonicity, expansion, the glass transition and the configurational entropy.", "heat_capacity_j_per_g_k": {"100 K": 0.165, "150 K": 0.265, "200 K": 0.344, "250 K": 0.403, "300 K": 0.446, "400 K": 0.501, "500 K": 0.532, "600 K": 0.551}, "vibrational_entropy_at_300_k_j_per_k_and_mole_of_atoms": 18.1, "zero_point_energy_mev_per_atom": 71.0}, "vibrations": {"method": "Our sums over the same harmonic r²SCAN+rVV10 modes and Allen–Feldman diffusivities of our DFT code, with the cells pooled. A participation ratio is 1 where all atoms share a mode's energy equally.", "known_error": "They weren't checked against measurements. In four cells of various glasses, VASP's wavenumbers agreed within about 5 cm⁻¹ (root mean square). So small a cell describes the lowest band poorly, and overstates a localised mode's participation ratio.", "columns": ["per cent of the modes", "their mean diffusivity in mm²/s", "per cent of the conductivity at 300 K", "their mean participation ratio at Γ", "per cent of the infrared intensity at Γ, by the Born charges of every cell"], "by_wavenumber_per_cm": {"0 to 50": [0.9, 1.336, 4.1, 0.2, 0.0], "50 to 100": [5.1, 0.592, 10.4, 0.22, 0.7], "100 to 150": [8.1, 0.472, 12.7, 0.27, 1.7], "150 to 200": [8.5, 0.446, 12.3, 0.37, 3.5], "200 to 250": [8.6, 0.421, 11.3, 0.41, 6.1], "250 to 300": [8.6, 0.391, 10.0, 0.42, 10.5], "300 to 350": [8.3, 0.354, 8.3, 0.45, 11.0], "350 to 400": [7.8, 0.328, 6.7, 0.44, 14.4], "400 to 450": [7.9, 0.322, 6.2, 0.41, 15.4], "450 to 500": [7.7, 0.312, 5.4, 0.39, 10.3], "500 to 550": [6.9, 0.285, 4.1, 0.36, 8.5], "550 to 600": [5.5, 0.265, 2.7, 0.32, 5.9], "600 to 650": [3.9, 0.273, 1.8, 0.29, 3.6], "650 to 700": [3.8, 0.272, 1.6, 0.29, 2.3], "700 to 750": [3.5, 0.263, 1.3, 0.25, 2.2], "750 to 800": [2.9, 0.197, 0.7, 0.19, 1.7], "800 to 850": [1.4, 0.149, 0.2, 0.09, 1.0], "850 to 900": [0.5, 0.088, 0.0, 0.04, 0.7], "900 to 950": [0.2, 0.06, 0.0, 0.02, 0.3], "950 to 1000": [0.1, 0.036, 0.0, 0.02, 0.1]}}, "dielectric_response": {"method": "Perturbation theory in r²SCAN+rVV10 by our DFT code, on a shifted 2×2×2 mesh, with the ions' part from the harmonic modes at Γ. One soft mode can dominate that part in a cell, so these are medians over every cell.", "known_error": "These weren't themselves checked against measurements. In 356 oxide cells both constants were a median 2% above those of a method in VASP, whose static constant erred by about 25% against measured oxides. That one was 1.6 to 1.8 times too high for five of nine films with much La or Zr, and only 0.4 to 0.6 of the four highest measured constants, those of Nb₂O₅, SrTa₂O₆, LaLuO₃ and a bismuth borate.", "electronic_dielectric_constant": 4.33, "static_dielectric_constant": 20.0, "mean_born_charges_e": {"Al": 3.06, "Hf": 4.99, "O": -2.46, "Sc": 3.78, "Zr": 5.03}}, "run_times": ["r²SCAN+rVV10 relaxation, perturbation theory with a field and Allen–Feldman sums in our DFT code, 6 runs (96 to 101 atoms): 428 to 681 s each on 16 vCPUs (AMD EPYC)."]}